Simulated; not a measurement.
{"material": "amorphous Al₆₉Si₂₀Y₁₁ oxide", "family": "silicate, aluminate and oxynitride glasses", "design": {"Al": 69, "Mg": 0, "Sr": 0, "La": 0, "Y": 11, "Sc": 0, "Ta": 0, "Ti": 0, "nitrogen": 0}, "nominal_atomic_percent": {"Al": 26.54, "Si": 7.69, "Y": 4.23, "O": 61.54}, "method": "A learned potential (a NEP fitted to r²SCAN) cooled 16 melts of about 403 atoms from 3422 K at 7 K/ps in LAMMPS. Anions were kept from pairing in the melts, and any percentage of N in the name is of the anions. The densities and neighbours are the potential's, at 300 K, over the 16 that stayed amorphous. The mean coordination counts the anions around a cation, which lie within 2.4 Å of Al, 2.1 Å of Si and 3 Å of Y. The neighbours are counted in the same way. The rest are means over small cells, which the potential quenched faster. r²SCAN in the DFT code relaxed the atoms without spin, in a cell whose volume the potential had set, and HSE06 was run on the result. A gap lies between a cell's highest filled and lowest empty levels at Γ, so tail and defect states count. The formation energy is from the elements' crystals and O₂ and N₂ molecules, with no correction. The quench is many orders of magnitude faster than any real melt's, and the glass has no hydrogen or pores, so a deposited film may be denser or lighter. This composition may crystallise or unmix when it is really melted.", "check_against_measurements": {"summary": "This method's density was compared with 56 measurements on bulk silicate, aluminate and oxynitride glasses, of which 23 were new after the potential's last refit. It was 4% low on average and 11% low at worst, in the only glass with Ta, and a change between two glasses was off by 3.7% (root mean square). Only one glass had Ti, and every one with nitrogen also had Mg, Sr, Sc, Y or La. The number density is the same quantity over the known mean mass, so it has the same errors. No deposited film was compared, and nor was any gap, formation energy or coordination number.", "properties": {"density": {"bar": "met", "least_change_taken_as_resolved": "8%"}, "number density": {"bar": "met", "least_change_taken_as_resolved": "8%"}}}, "density_g_per_cm3": {"mean": 3.084, "standard_error": 0.01}, "atoms_per_nm3": {"mean": 81.027, "standard_error": 0.265}, "mean_coordination": {"mean": 4.552, "standard_error": 0.011}, "formation_energy_ev_per_atom": {"mean": -3.166, "standard_error": 0.006}, "r2scan_gap_ev": {"mean": 4.347, "standard_error": 0.098}, "hse06_gap_ev": {"mean": 5.445, "standard_error": 0.099}, "each_glass_density_g_per_cm3": [3.05, 3.065, 3.15, 3.066, 3.081, 3.061, 3.117, 3.057, 3.157, 3.083, 3.148, 3.095, 3.046, 3.058, 3.094, 3.016], "neighbours": {"Al": {"O": {"number": 4.375, "distance_angstrom": 1.816}}, "Si": {"O": {"number": 4.012, "distance_angstrom": 1.635}}, "Y": {"O": {"number": 6.651, "distance_angstrom": 2.382}}}, "small_cells": {"asked": 6, "relaxed": 6, "with_hse06": 6, "whose_relaxation_ended_early": 0, "with_crystalline_order": 0}, "run_times": ["a learned potential's quench at 7 K/ps in LAMMPS, 4 melts to a run, 4 runs (403 atoms): 3,285 to 4,091 s each on 4 vCPUs (AMD EPYC).", "a learned potential's quench of 6 small cells in LAMMPS (78 atoms): 260 s on 4 vCPUs (AMD EPYC).", "r²SCAN relaxation, 6 runs (78 atoms): 17 to 35 s each on 16 vCPUs (AMD EPYC, Intel Xeon).", "r²SCAN single point, 6 runs (78 atoms): 5 to 8 s each on 16 vCPUs (AMD EPYC, Intel Xeon).", "HSE06 single point, 6 runs (78 atoms): 9 to 49 s each on 16 vCPUs (AMD EPYC, Intel Xeon)."]}